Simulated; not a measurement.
{"formula": "La4SnBi2", "space_group": "I-42d", "property": "relaxed structure and formation energy", "method": {"name": "r²SCAN+rVV10", "program": "our DFT code", "known_error": "On compounds with a large volume per atom in our tests, it missed measured formation enthalpies by 0.06 eV per atom and volumes by 1.7% on average. Its competing phases and elements may have used any of our builds. Put on one zero, their energies agreed within 0.13 meV per atom in nine of ten, but about one magnetic run in fifty ended in another state."}, "notes": ["A learned potential took the relaxation's first steps, and DFT finished it. No distortion of lower symmetry was looked for, except any that an order of spins or orbitals brings, so the crystal may be unstable against one.", "The hull is built from a list of measured and predicted phases of these elements, in the same method. Most of those were relaxed by a learned potential and then loosely by DFT, which in a few left the potential's cell as it was.", "Without spin–orbit coupling, which lowers free atoms of Tl, Pb, Bi and Po, the cohesive energy is too high.", "The states at the Fermi level are averaged over about 0.1 eV.", "The formation energy is relative to double hcp La, grey Sn and rhombohedral Bi.", "Our list of phases has no other structure of this formula, so none was compared.", "The relaxed crystal is itself among the listed phases, one from the Materials Project."], "caution": "Some of these results are doubtful; see the notes after them.", "values": {"formation_energy_eV_per_atom": -1.071, "energy_above_hull_meV_per_atom": 7, "cohesive_energy_eV_per_atom": 4.71, "band_gap_eV": 0.0, "states_at_fermi_level_per_eV_per_atom": 0.78, "unenhanced_sommerfeld_coefficient_mJ_per_K2_per_mol_of_atoms": 1.85, "density_g_per_cm3": 7.63, "volume_Å3_per_atom": 33.96, "magnetic_order": "ferromagnetic", "kind_of_order_is_decided_in_this_method": true, "net_moment_μB_per_formula_unit": 1.8, "formation_energy_with_spin_orbit_eV_per_atom": -1.061, "band_gap_with_spin_orbit_eV": 0.0, "states_at_fermi_level_with_spin_orbit_per_eV_per_atom": 0.75, "dimensions_of_bonding": 3, "is_polar": false, "nearest_neighbours_Å": {"La–Sn": 3.23, "La–Bi": 3.27}, "neighbours": {"La": "2 Sn at 3.23 and 3.53 Å, 4 Bi at 3.27 to 3.56 Å and 3 La (1 at 3.71, 1 at 3.83 and 1 at 3.84 Å)", "Sn": "8 La (4 at 3.23 and 4 at 3.53 Å)", "Bi": "8 La at 3.27 to 3.56 Å"}, "lowest_mixture_of_other_formulas": [{"formula": "La5Sn2Bi2", "space_group": "Cmce", "share_of_atoms": 0.643, "formation_energy_eV_per_atom": -1.078, "structure_is_from": "Alexandria"}, {"formula": "La2Bi", "space_group": "I4/mmm", "share_of_atoms": 0.214, "formation_energy_eV_per_atom": -0.93, "structure_is_from": "the Materials Project"}, {"formula": "LaBi", "space_group": "Fm-3m", "share_of_atoms": 0.143, "formation_energy_eV_per_atom": -1.305, "structure_is_from": "the Materials Project"}], "energy_above_that_mixture_meV_per_atom": 7}, "structure": {"cell": {"a": 9.815, "c": 9.87}, "sites": [["La", "16e", 0.069, 0.1826, 0.3006], ["Sn", "4a", 0, 0, 0], ["Bi", "8d", 0.3783, 0.25, 0.125]], "relaxed_in": "r²SCAN+rVV10", "before_relaxation": {"source": "a calculated one from the Materials Project", "space_group": "I-42d", "cell": {"a": 9.872, "c": 9.932}, "sites": [["La", "16e", 0.0683, 0.1837, 0.3009], ["Sn", "4a", 0, 0, 0], ["Bi", "8d", 0.378, 0.25, 0.125]]}}, "notes_on_the_results": {"notes": ["The values with spin–orbit coupling rest on a further run, with no atom moved and the spins started along c. All the others leave it out. In our tests on six compounds, our DFT code and VASP differed by 0.01 eV per atom on average in the coupling's effect on the formation energy. The coupling's change in the states at the Fermi level is only rough, above all near a band's edge, since its tetrahedra aren't corrected for the bands' curvature.", "DFT often gives a metal weak moments that the real one lacks, so this one's may not be real."]}, "run_times": {"relaxation_and_ground_state": ["The learned potential PET-MAD, first guess at the structure, which DFT may not use (14 atoms): 18 s on 4 vCPUs (AMD EPYC).", "Our DFT code, r²SCAN+rVV10 single point, 2 runs (14 atoms): 30 s (5×5×5 k-mesh, light settings) and 46 s (3×3×3 k-mesh, spin-polarised) on 4 vCPUs (AMD EPYC).", "Our DFT code, r²SCAN+rVV10 single point, 11 runs: from 18 s (14 atoms, 192 k-points) to 1.8 min (14 atoms, 5×5×5 k-mesh, spin-polarised, light settings) on 16 vCPUs (AMD EPYC), summing to 9.4 min.", "Our DFT code, r²SCAN+rVV10 relaxation, 2 runs (14 atoms, 4 steps): 26 s (192 k-points) and 45 s (5×5×5 k-mesh, spin-polarised) on 16 vCPUs (AMD EPYC).", "Our DFT code, r²SCAN+rVV10 single point with band energies, 3 runs (14 atoms, 192 k-points, spin-polarised): from 37 s (bands at 3 k-points) to 77 s (bands at 59 k-points) on 16 vCPUs (AMD EPYC), summing to 2.6 min.", "Our DFT code, r²SCAN+rVV10 single point with density of states (14 atoms, 45 k-points, 360-point k-mesh for the density of states, spin-polarised): 39 s on 16 vCPUs (AMD EPYC).", "Our DFT code, r²SCAN+rVV10+SOC single point with density of states (14 atoms, 45 k-points, 360-point k-mesh for the density of states): 1.9 min on 16 vCPUs (AMD EPYC).", "Together these used 4.3 vCPU-hours."]}}